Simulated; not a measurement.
{"formula": "K2Th2SnTe6", "space_group": "C2/m", "property": "Mössbauer parameters", "of": {"nucleus": "119Sn"}, "method": {"name": "r²SCAN+rVV10", "program": "dft", "known_error": "In our tests its isomer shifts missed 27 measured ones by 0.12 mm/s on average, and its splittings were typically a quarter off, and too large for tin(II)."}, "notes": ["The parameters are for atoms at rest. Velocities are for the γ ray of 23.87 keV. The splitting has the sign of eQVzz, for the excited level's tabulated quadrupole moment Q of −132 mb (Stone, IAEA, INDC(NDS)-0833, 2021).", "The isomer shift is against CaSnO₃ or SnO₂, from the density at the nucleus by a straight line that is fitted to the measured shifts of 27 sites. How well it ranks similar crystals hasn't been tested.", "Spin–orbit coupling is left out, which can move the gradients at and beside Th, Sn and Te. In our tests it moved some heavy elements' by next to nothing, and Bi's in Bi₂Se₃ by over half.", "The remaining notes are on the crystal's structure and ground state.", "The gap in r²SCAN+rVV10 is typically 20 to 30% too narrow, by our tests."], "values": {"sites": {"Sn": {"isomer_shift_mm_per_s": 3.74, "quadrupole_splitting_mm_per_s": 0.26, "Vzz_1e21_V_per_m2": -3.03, "asymmetry": 0.35, "Vzz_axis": "along c"}}}, "structure": {"cell": {"a": 7.903, "b": 13.696, "c": 8.499, "beta": 107.57}, "sites": [["K", "4g", 0, 0.1631, 0], ["Th", "4h", 0, 0.3331, 0.5], ["Sn", "2c", 0, 0, 0.5], ["Te", "4i", 0.2718, 0, 0.2848], ["Te", "8j", 0.2402, 0.169, 0.7146]], "relaxed_in": "r²SCAN+rVV10", "starting_structure": "a calculated one from the Alexandria database"}, "ground_state": {"method": "r²SCAN+rVV10", "program": "dft", "energy_above_hull_meV_per_atom": 19, "magnetic_order": "none"}, "notes_on_the_results": {"notes": ["By Löwdin's projections, Sn's valence shell holds 1.92 s and 1.84 p electrons, of which the p orbital along the axis of Vzz holds 0.64 electrons, and the two across it 0.60 each on average. These counts move charge from anions to cations, so they compare only between sites with like neighbours, and to about 0.03 electron. In our tests an imbalance of under 0.2 electron followed the gradient poorly. In a few test crystals an s electron was worth about +3.6 mm/s of shift, and a p electron −0.4."]}, "run_times": {"this_property": ["r²SCAN+rVV10 single point with electric field gradients (11 atoms, 100 k-points): 17 s on 16 vCPUs (Intel Xeon).", "r²SCAN+rVV10 single point (11 atoms, 100 k-points): 26 s on 16 vCPUs (Intel Xeon).", "Together these used 11 vCPU-minutes."]}}